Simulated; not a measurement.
{"formula": "FeF2", "space_group": "P4_2/mnm", "property": "relaxed structure and ground state", "method": {"name": "PBE+U (U = 3.5 eV on Fe)", "program": "dft", "in_general": "The crystal is relaxed with density functional theory in a plane-wave PAW code, using PBE+U, with spin. That is PBE, a GGA functional, with Dudarev's U of 2.4 eV on V, 2.8 eV on Cr, 3.9 eV on Mn, 3.5 eV on Fe, 3.32 eV on Co, 6.2 eV on Ni, 4.38 eV on Mo and 6.2 eV on W. DFT starts from a learned potential's guess (PET-MAD or PET-OMat) where that lies near the starting structure, and from the starting structure too where the guess goes far. A few collinear magnetic orders are tried wherever a moment survives, and the relaxation keeps the starting symmetry unless such an order, or an order of the orbitals, lowers it. All this is at 0 K, for perfectly ordered crystals, without zero-point energy, spin–orbit coupling or long-range dispersion forces. Each U acts on the metal's d orbitals, made orthogonal to its neighbours' orbitals. The values are those that Wang et al. use (2021, Sci. Rep. 11, 15496), but we refitted V's, Cr's and Fe's to measured enthalpies, since theirs act on other orbitals and are too strong on these. With a U the d electrons can settle in several states, so the DFT code searches for the lowest within the cell. Where its orbitals have less symmetry than the crystal, the atoms are free to follow.", "caveats": ["The reference energies of O₂, F₂, Cl₂ and each metal with a U, and most values of U, were fitted to measured formation enthalpies, which may have included this crystal's."]}, "caution": "Some of these results are doubtful; see the notes after them.", "values": {"volume_Å3_per_atom": 12.88, "density_g_per_cm3": 4.03, "formation_energy_eV_per_atom": -2.612, "band_gap_eV": 2.91, "least_direct_gap_eV": 3.07, "magnetic_order": "antiferromagnetic", "net_spin_moment_μB_per_formula_unit": 0.0, "largest_atomic_spin_moment_μB": 3.43}, "structure": {"cell": {"a": 4.802, "c": 3.353}, "sites": [["Fe", "2a", 0, 0, 0], ["F", "4f", 0.2994, 0.2994, 0]], "relaxed_in": "PBE+U (U = 3.5 eV on Fe)", "starting_structure": "a measured one from the Crystallography Open Database", "before_relaxation": {"space_group": "P4_2/mnm", "cell": {"a": 4.695, "c": 3.31}, "sites": [["Fe", "2a", 0, 0, 0], ["F", "4f", 0.301, 0.301, 0]]}}, "measured": ["Measured at an unlisted temperature: a = 4.695 Å and c = 3.310 Å (Baur and Khan, Acta Crystallographica B, 1971; COD 9007536). The relaxed volume is 6.0% larger. In the measured cell, the relaxed fractional coordinates put every atom within 0.02 Å of its measured place."], "notes_on_the_results": {"notes": ["Relaxed FeF₂: space group P4_2/mnm, 6 atoms in the primitive cell, 12.88 Å³ per atom, 4.03 g/cm³", "Neighbours: Fe has 6 F (2 at 2.03 and 4 at 2.16 Å) [FeF₆ octahedron, angles 78 to 102°]. F has 3 Fe (1 at 2.03 and 2 at 2.16 Å). The shortest Fe–Fe distance is 3.35 Å.", "Formation energy: −2.612 eV per atom, from Fe's fitted energy and F₂'s fitted energy.", "Magnetism: antiferromagnetic, with no net moment. Spins are parallel out to 3.35 Å, and opposed in all of the Fe–Fe pairs at 3.79 Å and in none at 4.80 Å. The spins form alternating (100) layers, 2.4 Å apart. The moments within atomic spheres, whose radii are about 0.4 of each atom's shortest bond and so grow with it, are Fe ±3.43 μB.", "This is the lowest state found from ten collinear starts. On the structure relaxed from parallel spins, rougher runs with fewer k-points give the states these energies in meV per Fe, by the share of Fe–Fe pairs that are opposed: this order (none at 3.35 Å, all at 3.79 Å and none at 4.80 Å), −21; half at 3.35 Å, 3/4 at 3.79 Å and none at 4.80 Å, −16.3; all at 3.35 Å, half at 3.79 Å and none at 4.80 Å, −11.4; all at 3.35 Å, half at 3.79 Å and half at 4.80 Å, −11.3; parallel, 0. With the full k-points, and relaxed only where that promised a gain, this state lies 21 meV per Fe below parallel spins. This order promised next to none, so its structure is the one to which the parallel start relaxed. The list leaves out further states, from −11.1 up.", "Occupations of the d shells' natural orbitals, out of 1 for each spin, with U = 3.5 eV on Fe: Fe, majority 1.00 × 4, 0.99 and minority 0.99, 0.10, 0.06, 0.03 × 2.", "These electrons may settle in several states, and this is the lowest that a search found in this cell.", "Band gap (PBE+U): 2.91 eV, indirect, from a point near k = (0.5, 0.5, 0.3) to Γ. The least direct gap is 3.07 eV, at Γ. Here k is in the reciprocal axes of the conventional cell."]}, "run_times": {"this_calculation": ["PBE+U single point, 18 runs: from 1 s (6 atoms, 72 k-points, light settings) to 14 s (6 atoms, 504 k-points, spin-polarised) on 4 vCPUs, summing to 87 s.", "PBE+U search for the lowest filling of the orbitals, 2 runs (6 atoms, 45 k-points, spin-polarised, light settings): 2 to 9 s each on 4 vCPUs (AMD EPYC).", "PBE+U relaxation (6 atoms, 175 k-points, spin-polarised, 6 steps): 19 s on 4 vCPUs (Intel Xeon).", "PBE+U single point with band energies, 2 runs (6 atoms, 504 k-points, spin-polarised): 12 s (bands at 12 k-points) and 22 s (bands at 142 k-points) on 4 vCPUs.", "Together these used 10 vCPU-minutes."]}}